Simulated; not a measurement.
{"title": "Ligand's swap with surface hydrogen, on Si(100)-(2×1), with one H on each dimer atom: Si(OEt)₄ swaps OEt for the hydrogen of Si–H", "sort": "ligand's swap with surface hydrogen", "process": "Steps of this sort occur in area-selective deposition. These molecules and this surface are one of many combinations that were calculated for comparison, and need not be a working process.", "equation": "Si–H* + Si(OEt)₄ → Si–OEt* + SiH(OEt)₃", "notation": "A star marks what is bound to the surface. OEt is ethoxo.", "surface": "Si(100)-(2×1), with one H on each dimer atom", "molecules": ["Si(OEt)₄, tetraethoxysilane (TEOS)"], "series": [{"series": "on Si(100)-(2×1), with one H on each dimer atom: SiL₄ swaps L for the hydrogen of Si–H", "what_changes": "the ligand L", "here": "OEt"}], "method": {"slab": "The slab was cut from the bulk crystal, with 7 atomic layers and an H-capped back. The lowest 2 layers and their H are held. The cell has r²SCAN+rVV10's own lattice constants. This is the flat monohydride, whereas a wafer that was last cleaned in HF is rougher and richer in H. For this record DFT relaxed all but the 32 held atoms of the slab's 80 (Si₅₆H₂₄), in a periodic cell of 10.87 by 10.87 Å at 90° (1.18 nm²) that is 30 Å high. Any DFT that went into making the slab beforehand, as for its lattice constants, was done in our DFT code, another plane-wave PAW code.", "dft": "Plane-wave PAW DFT in VASP 6.6.1, with a cutoff of 500 eV, a 2×2 mesh of k-points shifted from Γ by 0.5 and 0.5 of a step, Gaussian smearing of 0.01 eV and a dipole correction. Each gas is one molecule in a box, at the same cutoff. The PAW datasets are VASP's C_GW_new, H_GW, O_GW_new and Si, whose projectors are applied in real space on slabs. Structures were converged on r²SCAN+rVV10's own forces, to 0.03 eV/Å unless a doubt says otherwise, by our optimiser, in which a learned potential only chooses the next point. Each energy is then a single point from a fresh start, with its total moment held at a whole number. Where a closed shell on a slab had orbitals that polarise easily, or a narrow gap, a start with opposed moments was tried too, and a triplet if that won, if the gap was narrow or, in r²SCAN+rVV10, if one atom had filled and empty levels close together. A molecule with a small gap was tried at other total moments. Other methods began from r²SCAN+rVV10's moments, and on a slab kept an open shell's total. The lowest state is given, and that search can miss a lower one. The values in HSE06-D3(BJ), rev-vdW-DF2 and RPBE are such single points on r²SCAN+rVV10's structures, and not those methods' own minima or saddles. RPBE has no dispersion term, so can put a state that dispersion binds, as it does a large adsorbed molecule, far too high. Short launches in RPBE start each run, seed its spins, and print the charges of r²SCAN+rVV10's orbitals, which they then hold still. Their energies and forces, of which VASP can warn, aren't used.", "search": "Paths were searched with the potential PET-MAD (PET-MAD-S 1.6, learned from r²SCAN without spin), with D3(BJ) added. From 2 choices of reacting atoms it relaxed 224 poses with the bonds half made, tried to climb from 37 of them to saddles, and drove the bonds from 20 other starts, and found 33 paths, repeats included. A second learned potential made 192 further searches for saddles and relaxed 200 poses of the adsorbed gas. The path that is given began as the second potential's proposal. 9 of the lowest paths were then tried in DFT. The record gives one that runs downhill from the gas if there is one, and otherwise the lowest, preferring those without side reactions. Each saddle has a negative curvature in DFT, and was followed down on both sides. A lower path, or another reaction altogether, may exist. Any barrier between the gas and the path's start wasn't searched for in DFT.", "clusters": "A value “on a cluster” is the slab's in HSE06-D3(BJ), plus the named method's less HSE06-D3(BJ)'s on C8H30O4Si5, which is cut from each structure around the reacting atoms, with H on its 8 cut bonds. A gas is its own cluster. Those runs are PySCF's, all-electron and scalar-relativistic (X2C), with density fitting and no counterpoise correction. The functionals are in x2c-TZVPPall with added diffuse functions, and the VV10 and rVV10 terms are evaluated on densities that were converged without them. Whatever the cluster leaves out, such as most of a molecule's binding by dispersion, stays the hybrid's. As a test of the cut, the change from r²SCAN+rVV10 to HSE06-D3(BJ) in the barrier differs by 0.03 eV between cluster and slab, or 2% of that value. In six other cases, ωB97M-V's values on a cluster lay a mean 0.07 eV (6%) from its values on the whole slab in our DFT code, mostly binding more, and 0.19 eV (25%) for one adsorption.", "zero_point_terms": "They are harmonic, from the vibrations of 14 atoms at and around the reacting bonds, with all the others held. Each is for r²SCAN+rVV10's own states, and needn't suit a method whose value is between others. None is given for a value whose free molecule isn't wholly among those atoms. DFT's are from central differences of 0.03 Å, which soften the turning of an X–H, so that a free H₂'s or HF's reads up to about 200i cm⁻¹. "}, "known_errors": ["This sort of step hasn't been checked against measurements. Where 17 of our saddles' energies from the gas were set against experiments, mostly for small molecules on silicon and metals, r²SCAN+rVV10 was off by 0.38 eV on average (70% of their mean size), and too low in 16. On the same structures the error was 0.30 eV (55%) in rev-vdW-DF2, 0.28 eV (51%) in RPBE. These checks, and any counts of repeated searches, are from calculations in our DFT code, another code. On our DFT code's structures for 81 cases, VASP's barriers and energies differed from that code's by a mean 0.016 eV in r²SCAN+rVV10 (1.4% of their mean size), by 0.009 eV or less in HSE06-D3(BJ) and RPBE (under 1%), and by 0.031 eV in rev-vdW-DF2 (3%). In the 38 quickest of 64 cases that were repeated whole, r²SCAN+rVV10's values differed by a median 0.013 eV (1%). But three of those searches ended with another path or site, and had values up to fourfold, or 1.5 eV, apart.", "In 97 random steps of this kind, searched with one potential, a second search with twice the tries found a path more than 0.1 eV lower, or one with no barrier, in 16, where barriers averaged 0.9 eV. Three slower ones hadn't ended, and neither search can find a mechanism that wasn't among its routes.", "In our DFT code, a finer k-mesh moved barriers and reaction energies by under 0.01 eV on average (under 1%), and by 0.17 eV at most.", "Energies are electronic ones, extrapolated to no smearing, with no zero-point, thermal or entropy terms and no spin–orbit coupling. They hold for this slab and coverage, and the slab's size wasn't varied for this case."], "doubts": ["Some of these results are doubtful; see the notes after them."], "reacting_bonds": {"site_and_mechanism": "at a SiH bonded to three Si", "bonds_to_form": ["Si55–O92", "Si81–H79"], "bonds_to_break": ["Si55–H79"], "bonds_free_to_break_or_stay": ["Si81–O92"]}, "outcome": "One saddle was found on the path.", "values": [{"quantity": "barrier", "definition": "The energy of the saddle less that of the adsorbed complex. The path itself starts 0.08 eV above the latter, and no barrier between those two was calculated.", "eV": {"r²SCAN+rVV10": 1.37, "HSE06-D3(BJ)": 1.39, "rev-vdW-DF2": 1.28, "RPBE": 2.28, "ωB97M-V on a cluster": 1.39}, "agreement": "The slab's 3 methods with dispersion span 0.11 eV, or 8% of r²SCAN+rVV10's value.", "zero_point_term_to_add_eV": {"r²SCAN+rVV10": 0.01}}, {"quantity": "saddle's energy from the gas", "definition": "The energy of the saddle less that of the reactants apart. It's negative where the saddle lies below the gas's level.", "eV": {"r²SCAN+rVV10": 0.79, "HSE06-D3(BJ)": 0.68, "rev-vdW-DF2": 0.68, "RPBE": 2.64, "ωB97M-V on a cluster": 0.72}, "agreement": "The slab's 3 methods with dispersion agree on the sign, and span 0.11 eV, or 14% of r²SCAN+rVV10's value. RPBE, without dispersion, has the same sign as r²SCAN+rVV10."}, {"quantity": "reverse barrier", "definition": "The energy of the saddle less that of the path's end.", "eV": {"r²SCAN+rVV10": 0.85, "HSE06-D3(BJ)": 0.88, "rev-vdW-DF2": 0.84, "RPBE": 1.96, "ωB97M-V on a cluster": 0.87}, "agreement": "The slab's 3 methods with dispersion span 0.04 eV, or 5% of r²SCAN+rVV10's value.", "zero_point_term_to_add_eV": {"r²SCAN+rVV10": 0.0}}, {"quantity": "largest rise", "definition": "Each method's own largest rise from one state to a later one, between the reactants and the products, among the states that it calculated. In r²SCAN+rVV10 it's from the adsorbed complex to the saddle.", "eV": {"r²SCAN+rVV10": 1.37, "HSE06-D3(BJ)": 1.39, "rev-vdW-DF2": 1.28, "RPBE": 2.64, "ωB97M-V on a cluster": 1.39}, "agreement": "The slab's 3 methods with dispersion span 0.11 eV, or 8% of r²SCAN+rVV10's value.", "zero_point_term_to_add_eV": {"r²SCAN+rVV10": 0.01}}, {"quantity": "adsorption energy", "definition": "The energy of the adsorbed complex less that of the reactants apart. It's negative where the gas binds, before it reacts. Only places near the reacting sites were searched.", "eV": {"r²SCAN+rVV10": -0.58, "HSE06-D3(BJ)": -0.71, "rev-vdW-DF2": -0.61, "RPBE": 0.36, "ωB97M-V on a cluster": -0.67}, "agreement": "The slab's 3 methods with dispersion agree on the sign, and span 0.13 eV, or 22% of r²SCAN+rVV10's value. RPBE, without dispersion, has the opposite sign to r²SCAN+rVV10."}, {"quantity": "reaction energy", "definition": "The energy of the products apart less that of the reactants apart. It's negative where the step releases energy. The surface after was relaxed from this path's end, and may not be in its lowest form.", "eV": {"r²SCAN+rVV10": 0.41, "HSE06-D3(BJ)": 0.36, "rev-vdW-DF2": 0.31, "RPBE": 0.3, "ωB97M-V on a cluster": 0.39}, "agreement": "The slab's 3 methods with dispersion agree on the sign, and span 0.10 eV, or 24% of r²SCAN+rVV10's value. RPBE, without dispersion, has the same sign as r²SCAN+rVV10."}, {"quantity": "reaction energy to the lowest product found", "definition": "The same equation's energy, to the lowest product of a separate search over sites and conformers, which a learned potential proposed and DFT relaxed. No path to that product was calculated. This case's series take this value. Its route or site, before it relaxed: at a SiH bonded to three Si. In it Si55 is bonded to O84, Si47, Si42 and Si54; O84 is bonded to C83 and Si55.", "eV": {"r²SCAN+rVV10": 0.34, "HSE06-D3(BJ)": 0.29, "rev-vdW-DF2": 0.24, "RPBE": 0.32}, "agreement": "The slab's 3 methods with dispersion agree on the sign, and span 0.10 eV, or 29% of r²SCAN+rVV10's value. RPBE, without dispersion, has the same sign as r²SCAN+rVV10."}, {"quantity": "reaction energy before anything leaves", "definition": "The energy of the path's end less that of the reactants apart.", "eV": {"r²SCAN+rVV10": -0.06, "HSE06-D3(BJ)": -0.2, "rev-vdW-DF2": -0.17, "RPBE": 0.68, "ωB97M-V on a cluster": -0.16}, "agreement": "The slab's 3 methods with dispersion agree on the sign, and span 0.14 eV. RPBE, without dispersion, has the opposite sign to r²SCAN+rVV10."}, {"quantity": "desorption energy of what leaves", "definition": "The energy of the products apart less that of the path's end. It includes the surface's relaxation afterwards, and no barrier to it was searched for.", "eV": {"r²SCAN+rVV10": 0.47, "HSE06-D3(BJ)": 0.56, "rev-vdW-DF2": 0.48, "RPBE": -0.39, "ωB97M-V on a cluster": 0.55}, "agreement": "The slab's 3 methods with dispersion agree on the sign, and span 0.09 eV, or 19% of r²SCAN+rVV10's value. RPBE, without dispersion, has the opposite sign to r²SCAN+rVV10."}], "notes": ["Where two minima follow each other on the path, the saddle between them wasn't located. They can differ in conformation or in bonding.", "No rate is given, since the barrier or the vibrations that were calculated don't support one.", "HSE06-D3(BJ)'s exact exchange is on VASP's coarser grid (PRECFOCK = Fast). "], "states": {"about": "All of these are r²SCAN+rVV10's, unless a key names another method. An atom's number is its place in the cell, and a bonded neighbour is any atom within about 1.3 times the sum of the covalent radii, which at a saddle can be a mere contact. Energies count from the surface before the step, with any arriving gas far away. An imaginary wavenumber is from DFT's curvature along a direction that the optimiser's model gave, so its size is roughly a lower limit. Stiff vibrations are the harmonic ones above 1300 cm⁻¹, of the atoms around the reacting bonds alone. A slab's gap and edges are those of the whole thin slab at its k-points, surface states and underside included, so they aren't the material's own. Those points omit Γ, so they can overstate even the slab's gap, and serve only to compare states. Where a molecule has no bound empty level, its LUMO is a state of its box. The dipole is the whole cell's, and is positive where its positive end is on top. Bader's charges are left out where their basins were doubtful, and on a slab with covalent bonds between like atoms, where their signs can mislead. Hirshfeld's are on another scale, and are usually several times smaller. ", "in_order": [{"state": "the surface before the step", "is": "a minimum", "lengths_Å": {"Si55–H79": 1.49}, "stiff_vibrations_per_cm": [2152, 2159], "bonded_neighbours_Å": {"Si55": "H79 1.49, Si47 2.35, Si42 2.36, Si54 2.41", "H79": "Si55 1.49"}, "hirshfeld_charges_e": {"Si55": 0.07, "H79": -0.07}, "gap_eV": {"r²SCAN+rVV10": 1.69, "HSE06-D3(BJ)": 2.12}, "band_edges_from_the_vacuum_eV": {"r²SCAN+rVV10": {"highest_filled": -5.26, "lowest_empty": -3.56}, "HSE06-D3(BJ)": {"highest_filled": -5.5, "lowest_empty": -3.38}}, "dipole_e_Å": 0.04}, {"state": "the arriving gas", "is": "a molecule of SiC₈H₂₀O₄", "lengths_Å": {"Si81–O92": 1.63}, "stiff_vibrations_per_cm": [1391, 1501, 3013, 3058], "bonded_neighbours_Å": {"Si81": "O100 1.63, O84 1.63, O108 1.63, O92 1.63", "O92": "C91 1.43, Si81 1.63"}, "hirshfeld_charges_e": {"Si81": 0.54, "O92": -0.23}, "homo_lumo_gap_eV": {"r²SCAN+rVV10": 6.52, "HSE06-D3(BJ)": 7.1}}, {"state": "the adsorbed complex", "is": "a minimum off the path, the lowest that was found with the gas whole, which may lie at another site", "energy_eV": -0.58, "lengths_Å": {"Si81–O92": 1.63, "O92–H79": 2.51, "H112–H74": 2.32}, "stiff_vibrations_per_cm": [1385, 1507, 2147, 2200, 3005, 3054], "bonded_neighbours_Å": {"H74": "Si50 1.49", "H79": "Si55 1.49", "Si81": "O100 1.62, O92 1.63, O84 1.63, O108 1.63", "O92": "C91 1.43, Si81 1.63", "H112": "C107 1.10"}, "hirshfeld_charges_e": {"H74": -0.06, "H79": -0.06, "Si81": 0.54, "O92": -0.22, "H112": 0.02}, "gap_eV": {"r²SCAN+rVV10": 1.69, "HSE06-D3(BJ)": 2.12}, "dipole_e_Å": 0.12}, {"state": "the path's start", "is": "a minimum", "energy_eV": -0.5, "lengths_Å": {"Si55–O92": 3.99, "Si81–H79": 3.1, "Si55–H79": 1.49, "Si81–O92": 1.63}}, {"state": "the saddle", "is": "a saddle", "energy_eV": 0.79, "lengths_Å": {"Si55–O92": 1.77, "Si81–H79": 1.59, "Si55–H79": 2.12, "Si81–O92": 1.87}, "angles_deg": {"H79–Si55–O92": 65, "Si81–O92–Si55": 110, "Si55–H79–Si81": 106, "O92–Si81–H79": 75}, "stiff_vibrations_per_cm": [1372, 1489, 1672, 2150, 3079, 3140], "bonded_neighbours_Å": {"Si55": "O92 1.77, Si47 2.37, Si42 2.37, Si54 2.47", "H79": "Si81 1.59", "Si81": "H79 1.59, O84 1.65, O108 1.65, O100 1.68, O92 1.87", "O92": "C91 1.47, Si55 1.77, Si81 1.87"}, "hirshfeld_charges_e": {"Si55": 0.17, "H79": -0.12, "Si81": 0.45, "O92": -0.13}, "gap_eV": {"r²SCAN+rVV10": 1.66, "HSE06-D3(BJ)": 2.09}, "dipole_e_Å": 0.32}, {"state": "intermediate 1", "is": "a minimum", "energy_eV": 0.79, "lengths_Å": {"Si55–O92": 1.75, "Si81–H79": 1.54, "Si55–H79": 2.43, "Si81–O92": 1.96}}, {"state": "the path's end", "is": "a minimum", "energy_eV": -0.06, "lengths_Å": {"Si55–O92": 1.65, "Si81–H79": 1.48, "Si55–H79": 4.33, "Si81–O92": 3.86}, "stiff_vibrations_per_cm": [1374, 1490, 2139, 2238, 2962, 3046], "bonded_neighbours_Å": {"Si55": "O92 1.65, Si42 2.35, Si47 2.37, Si54 2.42", "H79": "Si81 1.48", "Si81": "H79 1.48, O108 1.62, O100 1.63, O84 1.64", "O92": "C91 1.43, Si55 1.65"}, "hirshfeld_charges_e": {"Si55": 0.17, "H79": -0.08, "Si81": 0.48, "O92": -0.22}, "gap_eV": {"r²SCAN+rVV10": 1.65, "HSE06-D3(BJ)": 2.08}, "dipole_e_Å": 0.3}, {"state": "the surface after the step", "is": "a minimum", "lengths_Å": {"Si55–O92": 1.65}, "stiff_vibrations_per_cm": [1382, 1491, 2141, 2960, 3033], "bonded_neighbours_Å": {"Si55": "O92 1.65, Si42 2.35, Si47 2.37, Si54 2.42", "O92": "C91 1.43, Si55 1.65"}, "hirshfeld_charges_e": {"Si55": 0.17, "O92": -0.23}, "gap_eV": {"r²SCAN+rVV10": 1.66, "HSE06-D3(BJ)": 2.09}, "band_edges_from_the_vacuum_eV": {"r²SCAN+rVV10": {"highest_filled": -4.99, "lowest_empty": -3.33}, "HSE06-D3(BJ)": {"highest_filled": -5.23, "lowest_empty": -3.14}}, "dipole_e_Å": 0.21}, {"state": "the leaving gas", "is": "a molecule of SiC₆H₁₆O₃", "lengths_Å": {"Si81–H79": 1.48}, "stiff_vibrations_per_cm": [2248], "bonded_neighbours_Å": {"H79": "Si81 1.48", "Si81": "H79 1.48, O108 1.62, O84 1.63, O100 1.64"}, "hirshfeld_charges_e": {"H79": -0.09, "Si81": 0.48}, "homo_lumo_gap_eV": {"r²SCAN+rVV10": 6.77, "HSE06-D3(BJ)": 7.3}}]}, "structures": {"about": "Positions in Å of the reacting groups and the atoms that hold them, with the vacuum along +z. The slab is periodic in its plane, so two bonded atoms may be printed a cell apart. The minima and saddles are r²SCAN+rVV10's.", "the path's start": "Si42 6.87 9.43 13.73; Si47 9.59 12.15 13.72; Si54 10.37 8.67 14.93; Si55 8.66 10.36 14.94; H79 8.28 10.73 16.33; Si81 7.12 10.99 19.19; C82 8.73 14.52 18.63; C83 8.30 13.19 18.06; O84 7.37 12.58 18.96; H85 9.22 14.39 19.59; H86 7.87 15.18 18.76; H87 9.44 15.01 17.95; H88 9.17 12.53 17.92; H89 7.82 13.32 17.08; C90 8.19 7.90 18.41; C91 8.87 8.93 19.29; O92 8.55 10.27 18.92; H93 8.55 6.90 18.65; H94 7.10 7.93 18.52; H95 8.42 8.10 17.36; H96 8.60 8.76 20.34; H97 9.96 8.84 19.21; C98 6.47 12.62 22.28; C99 7.23 11.39 21.84; O100 6.58 10.78 20.71; H101 6.47 13.37 21.48; H102 5.44 12.37 22.53; H103 6.94 13.06 23.16; H104 8.27 11.64 21.59; H105 7.25 10.64 22.64; C106 3.99 11.67 18.72; C107 4.60 10.30 18.52; O108 5.99 10.35 18.22; H109 4.15 12.30 17.84; H110 2.91 11.59 18.89; H111 4.43 12.17 19.59; H112 4.45 9.69 19.42; H113 4.12 9.79 17.68", "the saddle": "Si42 6.90 9.45 13.79; Si47 9.58 12.13 13.77; Si54 10.42 8.60 14.85; Si55 8.69 10.35 15.06; H79 7.31 11.78 15.80; Si81 7.08 11.40 17.33; C82 9.08 14.56 18.15; C83 7.95 14.04 17.29; O84 7.38 12.91 17.91; H85 9.85 13.79 18.29; H86 8.70 14.84 19.14; H87 9.56 15.43 17.69; H88 8.31 13.79 16.28; H89 7.18 14.81 17.17; C90 9.00 8.39 18.14; C91 9.50 9.76 17.78; O92 8.59 10.43 16.83; H93 9.71 7.91 18.82; H94 8.03 8.46 18.63; H95 8.90 7.75 17.26; H96 9.55 10.42 18.64; H97 10.48 9.73 17.30; C98 6.73 11.76 20.99; C99 7.72 11.14 20.03; O100 7.09 10.68 18.85; H101 6.30 12.67 20.56; H102 5.92 11.06 21.22; H103 7.23 12.03 21.93; H104 8.51 11.87 19.80; H105 8.20 10.27 20.51; C106 3.92 11.32 18.54; C107 4.63 10.24 17.75; O108 5.61 10.80 16.87; H109 3.49 12.07 17.87; H110 3.11 10.89 19.14; H111 4.62 11.82 19.21; H112 5.10 9.52 18.42; H113 3.92 9.70 17.11", "the path's end": "Si42 6.87 9.44 13.73; Si47 9.58 12.15 13.73; Si54 10.38 8.64 14.92; Si55 8.66 10.35 14.96; H79 7.40 13.43 17.74; Si81 6.52 13.22 18.90; C82 6.90 16.93 19.19; C83 5.92 15.86 18.78; O84 6.13 14.68 19.55; H85 7.93 16.61 18.98; H86 6.81 17.14 20.25; H87 6.71 17.86 18.63; H88 6.01 15.64 17.70; H89 4.89 16.19 18.95; C90 8.80 9.71 18.62; C91 9.14 10.77 17.59; O92 8.21 10.70 16.51; H93 9.50 9.76 19.46; H94 7.79 9.87 19.00; H95 8.86 8.71 18.18; H96 9.08 11.77 18.03; H97 10.17 10.64 17.22; C98 7.90 13.38 22.19; C99 8.35 12.89 20.83; O100 7.24 12.37 20.09; H101 7.18 14.19 22.08; H102 7.43 12.56 22.74; H103 8.76 13.74 22.76; H104 8.83 13.71 20.27; H105 9.08 12.09 20.92; C106 3.00 13.22 18.68; C107 4.02 12.18 19.10; O108 5.25 12.36 18.38; H109 2.85 13.20 17.60; H110 2.04 13.03 19.17; H111 3.34 14.23 18.96; H112 4.20 12.22 20.18; H113 3.66 11.18 18.85"}, "notes_on_the_results": {"doubts": ["Another proposed path, which might be lower, came to nothing in DFT. The path has a hump, at which no saddle was found."]}, "run_times": ["search for the step's paths with the learned potential PET-MAD and D3(BJ) (113 atoms): 6,079 s on 16 vCPUs (AMD EPYC).", "first guesses at the step's saddles with the learned potential PET-MAD and D3(BJ) (113 atoms): 464 s on 16 vCPUs (AMD EPYC).", "searches for saddles and their ends with a learned potential, and not DFT, 3 runs (113 atoms): 46 to 192 s each on one shared H100.", "relaxations with a learned potential, and not DFT, 2 runs (87 to 113 atoms): 21 to 28 s each on one shared H100.", "checks of the proposed structures with the learned potential PET-MAD and D3(BJ), 2 runs (113 atoms): 156 to 350 s each on 8 vCPUs (AMD EPYC, Intel Xeon).", "search for the lowest product with the learned potential PET-MAD and D3(BJ) (113 atoms): 322 s on 16 vCPUs (Intel Xeon).", "single points of a molecule or a capped cluster in HSE06-D3(BJ), ωB97M-V, r²SCAN+rVV10, in a triple-zeta basis, in PySCF, 3 runs (14 to 26 atoms): 55 to 190 s each on 8 vCPUs (AMD EPYC, Intel Xeon).", "single points of a molecule or a capped cluster in HSE06-D3(BJ), ωB97M-V, r²SCAN+rVV10, in a triple-zeta basis, in PySCF, 4 runs (33 to 47 atoms): 233 to 656 s each on 16 vCPUs (AMD EPYC, Intel Xeon)."]}